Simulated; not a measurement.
{"formula": "FeNiPt", "space_group": "Cm", "property": "Bader charges", "method": {"name": "r²SCAN, with Bader's analysis of the density", "program": "our DFT code", "known_error": "In our tests on over 100 crystals, our DFT code's and VASP's mean charges of an element differed by 0.01 e in the median, and by about 0.3 e at most, in perchlorates, where our DFT code's match a calculation with all the electrons."}, "notes": ["Sites are numbered by element in the order of the structure's list, and are given only where an element's atoms differ by 0.05 e or more.", "A Bader charge is not an oxidation state: in a salt it's usually smaller, and in an alloy it also counts how the atoms share the space.", "Our own script averages the atoms' charges, and gives any maximum of the density on a bond between two like atoms of a non-metal or metalloid to those atoms.", "Electrons between the atoms, as in an electride, count as an atom's unless the density has a maximum there.", "The values leave out spin–orbit coupling.", "The remaining notes are on the crystal's structure and ground state.", "r²SCAN puts the magnetic metals Cr, Fe and Co too low in energy beside many of their compounds, so one that has been made can seem unstable, most of all where that element is among its competing phases.", "r²SCAN can give a metal moments that are too large, or that the real one lacks, and can choose the wrong order."], "structure": {"cell": {"a": 8.249, "b": 3.75, "c": 5.249, "beta": 108.45}, "sites": [["Fe", "2a", 0, 0, 0], ["Fe", "2a", 0.3275, 0, 0.1832], ["Ni", "2a", 0.3334, 0, 0.6769], ["Ni", "2a", 0.6597, 0, 0.335], ["Pt", "2a", 0.6724, 0, 0.8501], ["Pt", "2a", 0.9905, 0, 0.4896]], "relaxed_in": "r²SCAN", "starting_structure": "a calculated one from the Alexandria database"}, "values": {"mean_charges_e": {"Fe": 0.66, "Ni": 0.14, "Pt": -0.81}, "charges_of_unlike_sites_e": {"Fe1": 0.69, "Fe2": 0.64, "Ni1": 0.18, "Ni2": 0.11}, "mean_basin_volumes_Å3": {"Fe": 10.2, "Ni": 10.8, "Pt": 17.5}}, "ground_state": {"method": "r²SCAN", "program": "our DFT code", "energy_above_hull_meV_per_atom": 65, "magnetic_order": "ferromagnetic"}, "run_times": {"this_property": ["Our DFT code, r²SCAN single point with Bader charges (6 atoms, 1,280 k-points, spin-polarised): 1.7 min on 16 vCPUs (Intel Xeon)."]}}